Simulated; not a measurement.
{"material": "amorphous Si₆₇B₃₃ oxynitride with 38% N", "nominal_atomic_percent": {"B": 12.98, "N": 23.05, "O": 37.61, "Si": 26.36}, "how_its_cells_were_made": "The learned potential PET-MAD-S 1.6 cooled 6 melts of about 100 atoms (starting temperature 3900 to 4400 K) at 110 to 120 K/ps, with its pressure corrected to DFT's, to 45% of their starting temperature, and then to 300 K in a few ps. VASP, in r²SCAN+rVV10 without spin, then relaxed each glass's atoms and volume at 0 K. Springs kept the hot anions from pairing. So fast a quench leaves more disorder than a real glass has, and the composition may really crystallise or unmix.", "caution": "Some of these results are doubtful; see the notes after them.", "cell": "Number 1 of 6. One cell's values scatter about the glass's.", "atoms_in_the_cell": {"B": 13, "N": 23, "O": 37, "Si": 26}, "structure": {"method": "A learned potential's quench, last relaxed in r²SCAN+rVV10 by our DFT code.", "cubic_cell_side_angstrom": 10.652, "positions_angstrom": {"B": [[7.07, 5.82, 1.72], [4.1, 10.46, 0.08], [1.13, 8.37, 2.54], [2.95, 8.47, 2.98], [7.95, 3.33, 8.3], [9.17, 9.14, 9.58], [9.94, 9.27, 1.29], [1.86, 3.36, 1.89], [5.56, 0.65, 4.69], [0.52, 10.07, 10.14], [0.02, 4.93, 1.68], [3.43, 6.61, 9.64], [6.98, 1.64, 4.33]], "N": [[6.04, 0.98, 3.33], [2.18, 7.37, 2.39], [6.65, 3.49, 7.66], [0.17, 3.2, 9.48], [4.26, 2.08, 7.59], [6.73, 0.63, 7.52], [6.19, 7.26, 4.65], [1.95, 9.56, 2.99], [10.35, 8.35, 2.29], [8.34, 1.41, 4.57], [1.6, 9.35, 7.76], [7.1, 5.2, 5.53], [5.89, 1.93, 5.31], [1.42, 4.68, 1.46], [8.64, 10.47, 9.42], [8.91, 2.3, 7.88], [0.92, 0.56, 9.59], [1.26, 1.75, 7.25], [9.77, 0.07, 6.88], [10.56, 4.24, 6.71], [3.51, 7.48, 8.52], [5.59, 9.96, 5.3], [10.4, 9.03, 10.51]], "O": [[0.32, 0.78, 4.39], [2.71, 2.69, 9.64], [8.35, 7.59, 6.53], [5.11, 3.32, 10.25], [2.45, 6.69, 10.57], [4.0, 5.25, 1.44], [4.51, 10.26, 1.36], [9.63, 4.39, 0.98], [6.4, 8.63, 7.79], [4.56, 0.86, 10.02], [9.16, 10.35, 1.47], [4.39, 4.95, 4.24], [8.28, 4.11, 9.38], [10.36, 5.75, 2.69], [8.89, 7.12, 4.2], [8.69, 8.0, 9.09], [0.54, 6.9, 6.47], [3.0, 7.6, 6.06], [1.42, 2.24, 1.18], [4.25, 9.95, 7.67], [1.75, 5.16, 4.78], [6.85, 0.38, 0.76], [4.39, 5.65, 9.62], [2.76, 0.53, 5.39], [7.05, 6.1, 8.19], [2.63, 3.25, 3.01], [4.88, 5.64, 6.86], [6.43, 9.16, 2.74], [8.09, 6.76, 1.68], [6.47, 5.43, 0.55], [4.14, 8.4, 3.54], [0.95, 9.17, 5.27], [6.62, 5.25, 2.87], [3.23, 9.57, 10.12], [2.4, 5.33, 7.29], [3.04, 3.09, 5.53], [8.81, 2.09, 0.35]], "Si": [[9.62, 0.8, 5.27], [7.61, 7.58, 7.95], [3.16, 9.12, 8.54], [8.36, 0.56, 0.31], [2.95, 4.16, 4.35], [0.72, 0.2, 7.73], [1.61, 10.42, 4.46], [1.3, 2.2, 10.19], [6.39, 5.09, 7.1], [2.84, 1.84, 6.48], [3.53, 6.47, 7.14], [1.06, 5.33, 6.3], [5.89, 5.57, 4.29], [5.99, 10.56, 2.04], [10.6, 2.99, 7.73], [2.52, 6.0, 1.39], [1.49, 8.19, 6.41], [5.91, 2.09, 6.99], [5.01, 4.83, 0.2], [9.35, 7.0, 2.69], [9.4, 3.46, 10.35], [5.61, 8.71, 4.09], [8.42, 0.67, 7.88], [4.22, 2.28, 9.33], [5.75, 9.92, 7.06], [7.74, 6.8, 5.26]]}}, "density": {"method": "The volume that VASP's r²SCAN+rVV10 gave after the learned potential's quench.", "known_error": "It was 4% from the measured density (root mean square) in 45 oxide glasses and dense films.", "g_per_cm3": 2.45}, "thermal_conductivity": {"method": "Calculated by the harmonic theory of Allen and Feldman, in r²SCAN+rVV10 without spin, by our plane-wave PAW DFT code. That relaxed the cell's atoms again at its volume, to 0.003 eV/Å, and found its force constants by perturbation theory, at 500 eV and Γ. They were interpolated to 4×4×4 wavevectors, with the long-ranged forces of the Born charges. A mode's diffusivity sums its couplings to the others by the heat flux, and we gave that sum's delta function a Gaussian's standard deviation of 1.9 meV, which is four spacings of the lower half of the modes. The modes have Bose–Einstein statistics, and the structure is frozen at every temperature. Anharmonicity, the long free paths of sound waves, any electrons' heat and a film's interfaces are left out.", "known_error": "It usually reads low, and it failed its check on films. For about 55 bulk oxide glasses at room temperature, it gave a median 0.8 of the measured value, and 0.65 to 1.1 for eight in ten. About a quarter of those were measured as diffusivities, which we multiplied by our own heat capacities. For 19 oxide and nitride films the median was 0.8 too, but that range was 0.5 to 1.6, and it predicted the changes between one laboratory's films no better than assuming none. In–Zn and In–Ga–Zn oxides read 0.45 to 0.75, and no oxide of Hf or Zr could be checked. Other temperatures are nearly unchecked, and the cold values can be much lower still, as Si₃N₄'s was at 100 K.", "at_300_k_w_per_m_k": 0.904, "along_x_y_and_z_at_300_k_w_per_m_k": [0.921, 0.895, 0.894], "by_temperature_w_per_m_k": {"100 K": 0.386, "150 K": 0.574, "200 K": 0.715, "250 K": 0.822, "300 K": 0.904, "400 K": 1.02, "500 K": 1.09, "600 K": 1.14}}, "dielectric_response": {"method": "Perturbation theory in r²SCAN+rVV10 by our DFT code, on a shifted 2×2×2 mesh, with the ions' part from the harmonic modes at Γ. One soft mode can dominate that part in a cell.", "known_error": "These weren't themselves checked against measurements. In 356 oxide cells both constants were a median 2% above those of a method in VASP, whose static constant erred by about 25% against measured oxides. That one was 1.6 to 1.8 times too high for five of nine films with much La or Zr, and only 0.4 to 0.6 of the four highest measured constants, those of Nb₂O₅, SrTa₂O₆, LaLuO₃ and a bismuth borate.", "electronic_dielectric_constant": 2.83, "static_dielectric_constant": 5.08, "mean_born_charges_e": {"B": 2.08, "N": -2.04, "O": -1.74, "Si": 3.24}}, "notes_on_the_results": {"caution": ["In this cell, as last relaxed in r²SCAN+rVV10 by our DFT code, boron has only two neighbours within 2 Å at 1 of 13 sites. The learned potential's fast quench often leaves such atoms, which a real glass needn't have. In r²SCAN+rVV10, cells with them typically have a harmonic mode at 1,800 to 2,100 cm⁻¹, which cells without them lack."]}, "run_times": ["r²SCAN+rVV10 relaxation, perturbation theory with a field and Allen–Feldman sums in our DFT code (99 atoms): 383 s on 16 vCPUs (AMD EPYC)."]}